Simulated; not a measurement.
{"formula": "Ge2TeSe", "space_group": "Pm", "property": "lattice thermal conductivity", "of": {"temperature_K": 300}, "method": {"name": "the phonons' Boltzmann equation with three-phonon, four-phonon and isotope scattering but none by electrons, and wave-like tunnelling between branches, on forces from r²SCAN+rVV10", "program": "The DFT code, phono3py 4.13 and FourPhonon 1.3, with our own scripts for the force constants", "known_error": "In our test of r²SCAN near 300 K on 44 crystals that are bonded in three dimensions, it lay typically 13% above single crystals' measured values and 50% above polycrystals', and one in ten was off by a factor of 2. None of those was a metal or a magnet, or held hydrogen."}, "notes": ["The conductivity is the ordered model's. Scattering by disorder is left out, so the disordered alloy's may be several times lower, above all where it mixes unlike masses.", "The conductivity is a mean over directions, for the perfect lattice as it is at 0 K, whether or not that survives to this temperature.", "The force constants were fitted to the forces in 250 randomly displaced supercells, without the long-range forces of Born charges, which need a gap.", "The strongest bonds set the cubic forces' share, which says little of a loosely held atom.", "The carriers' medians are weighted by the heat that each mode carries, and that of the free path needn't be the product of the other two. These medians follow whichever modes still carry the heat, so more scattering can raise them.", "The carriers' speed along a direction is only its part that way, and the figures that name no direction are of the mean.", "Branches are counted from the lowest at each wavevector.", "The phonons' mesh has 3,757 wavevectors, and a listed mode's share of the heat is that of all its equivalent wavevectors together. The modes nearest Γ also stand for the longer waves that the mesh misses, so their shares, and those of the lowest frequencies, depend on the mesh.", "Tunnelling between branches is in the conductivity, and is left out of the shares of the heat and of the medians. Tunnelling isn't calculated again for any figure in grains, with one isotope or without four-phonon scattering.", "The grains' walls are taken to scatter every phonon.", "The heat capacity and the diffusivity too are the vibrations' alone.", "The supercells' electrons are smeared by 0.2 eV, which weakens any anomaly that comes from the Fermi surface.", "Wavevectors q are in the reciprocal axes of the conventional cell.", "The values leave out spin–orbit coupling."], "caution": "The crystal's structure or ground state is in some doubt; see the notes after the results.", "values": {"conductivity_W_per_m_K": 2.7, "conductivity_by_axis_W_per_m_K": {"a": 2.0, "b": 3.8, "c": 2.1}, "principal_conductivities_W_per_m_K": [1.8, 2.3, 3.8], "isotopically_pure_conductivity_W_per_m_K": 2.7, "conductivity_in_100_nm_grains_W_per_m_K": 2.3, "lattice_thermal_diffusivity_mm2_per_s": 1.7, "isochoric_heat_capacity_MJ_per_m3_K": 1.58, "heat_carriers": {"median_free_path_nm": 9.1, "median_speed_km_per_s": 1.6, "median_lifetime_ps": 5.5, "percent_of_heat_capacity_that_carries_half_the_heat": 5.9}, "heat_carriers_along_the_best_direction": {"median_speed_km_per_s": 1.5, "median_lifetime_ps": 5.8, "percent_of_heat_capacity_that_carries_half_the_heat": 3.5}, "heat_carriers_along_the_worst_direction": {"median_speed_km_per_s": 0.94, "median_lifetime_ps": 4.8, "percent_of_heat_capacity_that_carries_half_the_heat": 5.4}, "frequency_below_which_heat_is_carried_cm-1": {"50%": 56, "90%": 126}, "percent_of_heat_by_frequency_cm-1": {"0 to 20": 9, "20 to 40": 22, "40 to 60": 24, "60 to 80": 19, "80 to 100": 13, "100 to 120": 3, "120 to 140": 4, "140 to 160": 3, "over 160": 4}, "percent_of_heat_by_branch": {"1": 23, "2": 22, "3": 20, "4": 8, "5": 8, "6": 6, "7 to 12": 13}, "modes_that_carry_the_most_heat": [{"branch": 3, "at": "q = (0, 1/17, 1/13)", "equivalent_wavevectors": 4, "frequency_cm-1": 23, "speed_km_per_s": 3.6, "lifetime_ps": 32, "percent_of_heat": 1.2}, {"branch": 3, "at": "q = (0, 1/17, 0)", "equivalent_wavevectors": 2, "frequency_cm-1": 19, "speed_km_per_s": 3.9, "lifetime_ps": 41, "percent_of_heat": 1.1}, {"branch": 3, "at": "q = (1/17, 1/17, 0)", "equivalent_wavevectors": 4, "frequency_cm-1": 29, "speed_km_per_s": 4.1, "lifetime_ps": 14, "percent_of_heat": 0.7}, {"branch": 3, "at": "q = (1/17, 0, 1/13)", "equivalent_wavevectors": 2, "frequency_cm-1": 24, "speed_km_per_s": 3.7, "lifetime_ps": 29, "percent_of_heat": 0.5}, {"branch": 3, "at": "q = (1/17, 1/17, 1/13)", "equivalent_wavevectors": 4, "frequency_cm-1": 32, "speed_km_per_s": 3.9, "lifetime_ps": 14, "percent_of_heat": 0.5}, {"branch": 3, "at": "q = (0, 0, 1/13)", "equivalent_wavevectors": 2, "frequency_cm-1": 18, "speed_km_per_s": 4.1, "lifetime_ps": 20, "percent_of_heat": 0.5}, {"branch": 3, "at": "q = (1/17, 1/17, −1/13)", "equivalent_wavevectors": 4, "frequency_cm-1": 28, "speed_km_per_s": 3.9, "lifetime_ps": 13, "percent_of_heat": 0.5}, {"branch": 2, "at": "q = (0, 0, 1/13)", "equivalent_wavevectors": 2, "frequency_cm-1": 7, "speed_km_per_s": 1.7, "lifetime_ps": 120, "percent_of_heat": 0.5}], "heat_capacity_weighted_anharmonic_linewidth_percent_of_frequency": 2.3, "cubic_forces_at_classical_thermal_displacements_percent_of_harmonic": 23, "four_phonon_percent_of_heat_carrying_phonons_scattering": 9, "tunnelling_percent_of_conductivity": 4}, "measured": ["Measured on Ge2TeSe (alloy, R3m): thermal conductivity 1 W/(m K) (300 K, less the electrons' part)."], "structure": {"cell": {"a": 4.276, "b": 4.045, "c": 5.91, "beta": 94.32}, "sites": [["Ge", "1a", 0, 0, 0], ["Ge", "1b", 0.4645, 0.5, 0.4688], ["Te", "1a", 0.9223, 0, 0.5162], ["Se", "1b", 0.3965, 0.5, 0.03]], "relaxed_in": "r²SCAN+rVV10", "starting_structure": "an ordered model of a disordered alloy, made by putting other elements into a structure from the Materials Project or the Crystallography Open Database and relaxing it with the learned potential PET-OMat"}, "ground_state": {"method": "r²SCAN+rVV10", "program": "dft", "energy_above_hull_meV_per_atom": 58, "magnetic_order": "none"}, "notes_on_the_results": {"notes": ["The direction of the lowest principal value lies 34° from a.", "In r²SCAN+rVV10 the crystal has no gap, or one of under 0.1 eV. Heat that electrons carry, which is most of a good metal's, is left out, and so is their scattering of phonons. In our test, InAs, InSb and black phosphorus, whose calculated gaps are under 0.1 eV, came within 13% of their measured conductivities. Cu, TiC and θ-TaN came within 15% of the lattice's part in published calculations that have that scattering, but W was 4 times as high. Al was about 2 to 3.5 times as high as published even without it. TiN, HfN, TaC and NbC, which were checked for their high values, were 4 to 9 times as high as published lattice parts.", "The conductivity would be 12% higher without four-phonon scattering, and 5% lower in the relaxation-time approximation.", "Our own correction for the longest sound waves, which phono3py's mesh samples poorly, gives 4% of the conductivity.", "A separate calculation of its harmonic spectrum, by frozen waves, found no imaginary mode at its own wavevectors.", "The remaining notes are on the crystal's structure and ground state.", "The ground state's bands, in r²SCAN+rVV10, touch or overlap only slightly, and that functional can close a real gap."]}, "run_times": {"this_property": ["Drawing of randomly displaced supercells: 1 s on 4 vCPUs (Intel Xeon).", "r²SCAN+rVV10 single point, 244 runs: from 8 s (16 atoms, 45 k-points) to 41 s (32 atoms, 4×4×4 k-mesh) on 16 vCPUs, summing to 71 min.", "r²SCAN+rVV10 single point, 10 runs (16 atoms, 3×3×3 k-mesh): 16 to 20 s each on 4 vCPUs (AMD EPYC), summing to 3.0 min.", "phono3py and FourPhonon, phonon Boltzmann transport with three-phonon scattering and randomly sampled four-phonon processes, after a fit of force constants to given forces (4 atoms, 3,757 three-phonon q-points): 7.0 min on 16 vCPUs (AMD EPYC).", "Together these used 21 vCPU-hours."]}}